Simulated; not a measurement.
{"formula": "HfNbSe4", "space_group": "C2/m", "property": "optical response and colour of a metal", "method": {"name": "r²SCAN+rVV10", "program": "dft", "known_error": "In our tests on 21 metals, its reflectance near 633 nm missed the measured one by 4 percentage points in the median, but by 19 to 28 in copper, TiN and AuAl₂, and in an earlier test by 38 in VN."}, "notes": ["The spectrum is that of independent particles, without local fields or spin–orbit coupling. The free electrons' damping isn't calculated, but taken as 0.1 eV. The transitions between bands are smeared by 0.1 eV, and their lifetimes, which would smooth peaks and dips, are left out.", "A reflectance is a flat surface's at normal incidence, and the colour is that of its mirror reflection in daylight. They and ε are means over polarisations. The film is free-standing and has that mean ε, and the sunlight is AM1.5G. The sphere is far smaller than the wavelength, and a value for a range is a mean over photon energy. The dip is the lowest clear local minimum from 390 to 750 nm, and its place is only rough.", "Local fields would change ε most for light polarised perpendicular to its layers.", "The lowest plasmon is taken as the first energy at which ε₁ rises through zero with an ε₂ under 2, or under 5 if that zero is sharp. The strongest peak of energy loss can lie far higher. Over 8 eV ε₁ often grazes zero, so the plasmon can be many eV wide, and another zero could have counted. Its energy hasn't been tested against measurement."], "structure": {"cell": {"a": 13.91, "b": 3.607, "c": 6.282, "beta": 116.56}, "sites": [["Hf", "2a", 0, 0, 0], ["Nb", "2d", 0, 0.5, 0.5], ["Se", "4i", 0.1288, 0, 0.7907], ["Se", "4i", 0.3706, 0, 0.6994]], "relaxed_in": "r²SCAN+rVV10", "starting_structure": "a guess, made by putting other elements into a structure that a learned potential had relaxed, and scaling its cell"}, "values": {"unscreened_plasma_energy_of_free_electrons_eV": 3.24, "least_unscreened_plasma_energy_over_polarisations_eV": 1.15, "polarisation_of_plasmon_and_onset": "in the direction in which the crystal conducts best", "lowest_plasmon_eV": 20.05, "interband_onset_eV": null, "reflectance_percent": {"450 nm": 28, "550 nm": 32, "633 nm": 39, "650 nm": 41}, "permittivity_at_633_nm": {"ε1": 2.2, "ε2": 7.9}, "dip_in_reflectance": {"wavelength_nm": 410, "reflectance_percent": 24}, "interband_ε2": {"0.5 eV": 3.5, "0.75 eV": 6.0, "1 eV": 7.2, "1.25 eV": 10, "1.5 eV": 11, "2 eV": 7.4, "3 eV": 4.5, "5 eV": 8.1}, "colour_CIELAB": {"L*": 64, "a*": 4, "b*": 8, "C*": 9}, "sunlight_absorbed_by_an_opaque_piece_percent": 62, "daylight_through_a_10_nm_film_percent": 53, "width_of_hyperbolic_range_eV": 0.4, "absorption_of_a_small_sphere_in_water_um2_per_um3": {"400 to 700 nm": 17, "700 to 1350 nm": 7.0}, "mean_interband_ε2_from_800_to_2500_nm": 7.8}, "ground_state": {"method": "r²SCAN+rVV10", "program": "dft", "energy_above_hull_meV_per_atom": 63, "magnetic_order": "none"}, "notes_on_the_results": {"notes": ["The free electrons' plasma energy is 3.24 eV (4.1 along b, 3.7 along c and 1.1 perpendicular to the bc plane). The plasmon is given for light polarised in the direction in which the crystal conducts best. That polarisation's ε₁ first rises through zero at 1.08 eV, but with an ε₂ of 8.2 that is too damped to count as a plasmon. The lowest zero that is sharp, or has little loss, is the plasmon at 20.05 eV.", "Up to 8 eV, the mean ε₂ of the transitions between bands has local peaks of 11 at 1.6 eV and 9.4 at 4.6 eV. For light polarised in the direction in which the crystal conducts best, the ε₂ of the transitions between bands is already over 1 at 0.3 eV, the lowest energy that is looked at, so no onset is given. A clear window, in which it stays under 1 just above the plasmon, is looked for only where the plasmon lies under 5 eV.", "At 633 nm, by axis, ε is −3.9 + 9.5i along c, 1.9 + 9.7i along b and 8.7 + 4.7i perpendicular to the bc plane. Depending on the polarisation, the reflectance runs from 28 to 52%, a contrast of 24 points.", "Between 0.5 and 5 eV, a small sphere of it in water absorbs with its most prominent peak at 2.80 eV, where its cross-section for each volume is 20 μm² per μm³ and ε is 1.7 + 6.5i for the polarisation that absorbs most. By 5 eV that cross-section has risen further, to 37. The sphere's plasmon needs ε₁ near −3.5 and a small ε₂.", "From 0.43 eV to 0.83 eV the crystal is hyperbolic: ε₁ is negative for one polarisation and positive for another, and in both larger in size than ε₂. The loss matters least at 0.51 eV, where ε is −50 + 16i along b and 5.6 + 1.7i perpendicular to the bc plane. Its lower end is set by the positive ε₁, and just beyond it ε is 2.8 + 2.8i perpendicular to the bc plane. Its upper end is set by the negative ε₁, and just beyond it ε is −9.2 + 9.3i along b."]}, "run_times": {"this_property": ["r²SCAN+rVV10 single point with independent-particle optics (6 atoms, 432 k-points, 103 bands, k·p interpolation between the k-points): 2.0 min on 4 vCPUs (AMD EPYC)."]}}